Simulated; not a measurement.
{"formula": "Nb2O5", "space_group": "C2/c", "property": "quasiparticle band gap", "method": {"name": "G₀W₀ from r²SCAN, without phonons or spin–orbit coupling, but for the values that name the coupling", "program": "dft", "known_error": "In our tests on 47 oxides of early transition metals, G₀W₀ from r²SCAN was nearly always too wide: by 0.3 eV on average against ten band gaps, and by 1.2 against 37 edges of absorption. With Ti, V or Cr that is probably partly because our basis is incomplete."}, "notes": ["For the gap with spin–orbit coupling, each band edge is moved as the coupling moves it in r²SCAN.", "Excitons absorb light below this gap: by some tens of meV in a covalent semiconductor, by up to several tenths of an eV in an oxide, and by 1 to 4 eV where molecular ions or separate groups, such as NO₂⁻ or VO₄³⁻, hold them.", "The DFT code gives the quasiparticle levels, and our own scripts extrapolate them in plane waves and k-points and interpolate them onto a denser mesh of k-points.", "Coordinates of k are in the reciprocal axes of the conventional cell."], "values": {"band_gap_eV": 4.17, "gap_type": "indirect", "valence_top_at": "Γ", "conduction_bottom_at": "near k = (0.78, 0, −0.37)", "least_direct_gap_eV": 4.31, "least_direct_gap_at": "near k = (0.78, 0, −0.25)", "numerical_error_eV": 0.07, "quasiparticle_weight_at_valence_top": 0.74, "quasiparticle_weight_at_conduction_bottom": 0.78, "gap_between_the_same_states_in_r²SCAN_eV": 3.05, "gap_between_the_same_states_with_bare_exchange_eV": 13.5, "band_gap_with_spin_orbit_eV": 4.16, "least_direct_gap_with_spin_orbit_eV": 4.31}, "measured": ["Measured on Nb2O5 (amorphous): band gap 3.4 eV.", "Measured on Nb2O5 (orthorhombic, Pbam): band gap 3.5 eV.", "Measured on Nb2O5 (phase not stated): band gap 3.48 eV."], "structure": {"cell": {"a": 12.795, "b": 4.893, "c": 5.578, "beta": 104.56}, "sites": [["Nb", "8f", 0.1403, 0.2423, 0.251], ["O", "4e", 0, 0.1057, 0.25], ["O", "8f", 0.1099, 0.4453, 0.9733], ["O", "8f", 0.2055, 0.07, 0.628]], "relaxed_in": "r²SCAN", "starting_structure": "a measured one from the Crystallography Open Database"}, "ground_state": {"method": "r²SCAN", "program": "dft", "energy_above_hull_meV_per_atom": 0, "band_gap_eV": 3.05, "magnetic_order": "none"}, "notes_on_the_results": {"notes": ["On 48 k-points, with the screening and the empty bands cut off at 100 eV, G₀W₀'s gap is an unconverged 3.96 eV. Extrapolating the mesh, from 15 and 48 points, changes that by 0.00 eV. Extrapolating the basis, by runs with harder PAW files and cutoffs of up to 260 eV on a coarser mesh, and by a remainder that is fitted to higher cutoffs in small cells, changes it by +0.21 eV. An edge lies between the mesh's points, where the correction is interpolated. The numerical error is about ±0.07 eV, mostly from the basis.", "Spin–orbit coupling changes r²SCAN's gap by under 0.02 eV."]}, "run_times": {"this_property": ["G₀W₀@r²SCAN quasiparticle energies with their ground state, 4 runs (14 atoms): from 3.0 min (15 k-points, 440 bands, 100 eV screening cutoff) to 9.4 min (2×2×2 k-mesh, 869 bands, 165 eV screening cutoff) on 4 vCPUs, summing to 21 min.", "G₀W₀@r²SCAN quasiparticle energies with their ground state, 2 runs (14 atoms): 7.1 min (48 k-points, 440 bands, 100 eV screening cutoff) and 30 min (2×2×2 k-mesh, 1,665 bands, 260 eV screening cutoff) on 16 vCPUs (AMD EPYC).", "r²SCAN single point with band energies, 2 runs (14 atoms, 60 k-points): 8 s (bands at 3 k-points) and 14 s (bands at 15 k-points) on 4 vCPUs (AMD EPYC).", "r²SCAN+SOC single point with band energies (14 atoms, 60 k-points, with a search for the band edges): 6.7 min on 16 vCPUs (Intel Xeon).", "Together these used 13 vCPU-hours."]}}